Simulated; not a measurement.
{"material": "amorphous Ba₀.₆Ga₀.₄O₁.₂ on 4H-SiC", "family": "amorphous insulators on GaN and silicon carbide", "design": {"channel": "4H-SiC", "host": "Ba", "guest": "Ga", "share": 0.4, "nitrogen": 0}, "what": "one periodic stack of amorphous Ba₀.₆Ga₀.₄O₁.₂ and 4H-SiC(0001), with two interfaces", "formula": "Ba27Ga18C120H24O66Si120", "method": "Quenched from the melt with the learned potential PET-MAD, and partly relaxed in r²SCAN with the channel's inner planes held. The barriers use this stack's line-up, HSE06 edges for the channel, and dielectric-dependent PBE0 edges for the vibrating glass. The channel is two mirrored halves, whose backs are capped with hydrogen and face each other across a gap.", "check_against_measurements": {"summary": "Barriers for holes were compared with 18 photoemission values from three groups, mostly of simple oxides on GaN. A change of insulator within one group's values was 0.63 eV off, against 1.03 eV for predicting no change, but among the metal oxides alone it was hardly better than predicting no change. Barriers for electrons failed the same check (1.6 eV off, no better than no change), and oxynitrides, the interface's own dipole and the other properties are unchecked.", "properties": {"barrier for holes": {"bar": "missed, with an error in a change of 0.63 eV, where 0.5 was allowed and predicting no change gives 1.03", "least_change_taken_as_resolved": "0.65 eV"}}, "failed": {"barrier for electrons": "an error in a change of 1.63 eV, against a bar of 0.50 and 1.60 for predicting no change"}}, "known_limit": "Against 12 measured cases on GaN and SiC, ten of this method's conduction edges were within about 0.8 eV, as often high as low. MgO's was about 3 eV too low, and that of an oxide of Al and Ti 1.5 eV too high. So a change in the barrier for electrons between insulators was no better than predicting none.", "caveats": ["By our own rule, a cell is partly crystallised if its cations' strongest Bragg peak is over half a perfect crystal's. Glassy ones have 0.15 to 0.4 of it, and some lie between.", "The hybrid's gaps of these glasses can miss those of real films by about 2 eV either way. Silica's is 9.9 eV against a measured 8.9 (Afanas'ev and Stesmans, 2000), and MgO's barriers on GaN are 2.3 eV for holes and 0.1 for electrons, against a measured 1.2 and 2.8 (Supardan and colleagues, 2019)."], "quench_ps": 13.8, "partly_crystallised": false, "strongest_bragg_peak_of_the_cations": 0.197, "barriers_ev": {"electrons": -0.641, "holes": 2.381}, "r2scan_gap_at_one_k_point_ev": 1.524, "largest_force_left_ev_angstrom": 0.205, "structure_from_learned_potential": {"lattice_angstrom": [[9.228, 5.328, 0.0], [-9.228, 5.328, 0.0], [0.0, 0.0, 50.569]], "sites_fractional": [["Si", 0.0053, 0.4998, 0.5428], ["Si", 0.1661, 0.8316, 0.5417], ["Si", 0.9973, 0.0007, 0.5413], ["Si", 0.1691, 0.3321, 0.5405], ["Si", 0.339, 0.6726, 0.5412], ["Si", 0.3305, 0.1628, 0.541], ["Si", 0.5018, 0.5044, 0.5431], ["Si", 0.6692, 0.8412, 0.5423], ["Si", 0.5009, 0.0027, 0.5416], ["Si", 0.6664, 0.3352, 0.543], ["Si", 0.8341, 0.6687, 0.5445], ["Si", 0.834, 0.1698, 0.5402], ["C", 0.1682, 0.6672, 0.5297], ["C", 0.3328, 0.9982, 0.5291], ["C", 0.1661, 0.1654, 0.5288], ["C", 0.3351, 0.5026, 0.5294], ["C", 0.5018, 0.8374, 0.5291], ["C", 0.4992, 0.334, 0.5305], ["C", 0.669, 0.6705, 0.5304], ["C", 0.8352, 0.0037, 0.5288], ["C", 0.6663, 0.1697, 0.5291], ["C", 0.8362, 0.5013, 0.5313], ["C", 0.9999, 0.8339, 0.53], ["C", 0.0029, 0.335, 0.529], ["Si", 0.1666, 0.6666, 0.4922], ["Si", 0.3332, 0.9994, 0.492], ["Si", 0.1664, 0.1663, 0.4917], ["Si", 0.334, 0.5007, 0.4922], ["Si", 0.5002, 0.8339, 0.492], ["Si", 0.5001, 0.3337, 0.4926], ["Si", 0.6672, 0.6673, 0.4929], ["Si", 0.8336, 0.0002, 0.4918], ["Si", 0.6663, 0.1673, 0.492], ["Si", 0.8338, 0.5003, 0.493], ["Si", 0.9994, 0.833, 0.4925], ["Si", 0.0005, 0.334, 0.4919], ["C", 0.1667, 0.5, 0.4798], ["C", 0.3333, 0.8333, 0.4798], ["C", 0.1667, 1.0, 0.4798], ["C", 0.3333, 0.3333, 0.4798], ["C", 0.5, 0.6667, 0.4798], ["C", 0.5, 0.1667, 0.4798], ["C", 0.6667, 0.5, 0.4798], ["C", 0.8333, 0.8333, 0.4798], ["C", 0.6667, 1.0, 0.4798], ["C", 0.8333, 0.3333, 0.4798], ["C", 0.0, 0.6667, 0.4798], ["C", 0.0, 0.1667, 0.4798], ["Si", 0.1667, 0.5, 0.4423], ["Si", 0.3333, 0.8333, 0.4423], ["Si", 0.1667, 1.0, 0.4423], ["Si", 0.3333, 0.3333, 0.4423], ["Si", 0.5, 0.6667, 0.4423], ["Si", 0.5, 0.1667, 0.4423], ["Si", 0.6667, 0.5, 0.4423], ["Si", 0.8333, 0.8333, 0.4423], ["Si", 0.6667, 1.0, 0.4423], ["Si", 0.8333, 0.3333, 0.4423], ["Si", 0.0, 0.6667, 0.4423], ["Si", 0.0, 0.1667, 0.4423], ["C", 0.1667, 0.6667, 0.4299], ["C", 0.3333, 0.0, 0.4299], ["C", 0.1667, 0.1667, 0.4299], ["C", 0.3333, 0.5, 0.4299], ["C", 0.5, 0.8333, 0.4299], ["C", 0.5, 0.3333, 0.4299], ["C", 0.6667, 0.6667, 0.4299], ["C", 0.8333, 0.0, 0.4299], ["C", 0.6667, 0.1667, 0.4299], ["C", 0.8333, 0.5, 0.4299], ["C", 0.0, 0.8333, 0.4299], ["C", 0.0, 0.3333, 0.4299], ["Si", 0.1667, 0.6667, 0.3925], ["Si", 0.3333, 0.0, 0.3925], ["Si", 0.1667, 0.1667, 0.3925], ["Si", 0.3333, 0.5, 0.3925], ["Si", 0.5, 0.8333, 0.3925], ["Si", 0.5, 0.3333, 0.3925], ["Si", 0.6667, 0.6667, 0.3925], ["Si", 0.8333, 0.0, 0.3925], ["Si", 0.6667, 0.1667, 0.3925], ["Si", 0.8333, 0.5, 0.3925], ["Si", 0.0, 0.8333, 0.3925], ["Si", 0.0, 0.3333, 0.3925], ["C", 1.0, 0.5, 0.3802], ["C", 0.1667, 0.8333, 0.3802], ["C", 0.0, 0.0, 0.3802], ["C", 0.1667, 0.3333, 0.3802], ["C", 0.3333, 0.6667, 0.3802], ["C", 0.3333, 0.1667, 0.3802], ["C", 0.5, 0.5, 0.3802], ["C", 0.6667, 0.8333, 0.3802], ["C", 0.5, 1.0, 0.3802], ["C", 0.6667, 0.3333, 0.3802], ["C", 0.8333, 0.6667, 0.3802], ["C", 0.8333, 0.1667, 0.3802], ["Si", 1.0, 0.5, 0.3428], ["Si", 0.1667, 0.8333, 0.3428], ["Si", 0.0, 0.0, 0.3428], ["Si", 0.1667, 0.3333, 0.3428], ["Si", 0.3333, 0.6667, 0.3428], ["Si", 0.3333, 0.1667, 0.3428], ["Si", 0.5, 0.5, 0.3428], ["Si", 0.6667, 0.8333, 0.3428], ["Si", 0.5, 1.0, 0.3428], ["Si", 0.6667, 0.3333, 0.3428], ["Si", 0.8333, 0.6667, 0.3428], ["Si", 0.8333, 0.1667, 0.3428], ["C", 0.1667, 0.6667, 0.3303], ["C", 0.3333, 0.0, 0.3303], ["C", 0.1667, 0.1667, 0.3303], ["C", 0.3333, 0.5, 0.3303], ["C", 0.5, 0.8333, 0.3303], ["C", 0.5, 0.3333, 0.3303], ["C", 0.6667, 0.6667, 0.3303], ["C", 0.8333, 0.0, 0.3303], ["C", 0.6667, 0.1667, 0.3303], ["C", 0.8333, 0.5, 0.3303], ["C", 0.0, 0.8333, 0.3303], ["C", 0.0, 0.3333, 0.3303], ["H", 0.1667, 0.6667, 0.3091], ["H", 0.3333, 0.0, 0.3091], ["H", 0.1667, 0.1667, 0.3091], ["H", 0.3333, 0.5, 0.3091], ["H", 0.5, 0.8333, 0.3091], ["H", 0.5, 0.3333, 0.3091], ["H", 0.6667, 0.6667, 0.3091], ["H", 0.8333, 0.0, 0.3091], ["H", 0.6667, 0.1667, 0.3091], ["H", 0.8333, 0.5, 0.3091], ["H", 0.0, 0.8333, 0.3091], ["H", 0.0, 0.3333, 0.3091], ["Si", 0.0049, 0.5023, 0.9986], ["Si", 0.1651, 0.8322, 0.0002], ["Si", 0.9981, 0.0008, 0.0], ["Si", 0.1654, 0.3334, 0.0014], ["Si", 0.3354, 0.6705, 0.0003], ["Si", 0.3305, 0.1673, 0.0018], ["Si", 0.4987, 0.5013, 0.9993], ["Si", 0.6676, 0.845, 0.9996], ["Si", 0.498, 0.0044, 0.9993], ["Si", 0.6671, 0.3354, 0.9984], ["Si", 0.8315, 0.6673, 0.9973], ["Si", 0.8347, 0.1704, 0.0006], ["C", 0.1685, 0.6689, 0.0123], ["C", 0.3317, 0.0004, 0.0126], ["C", 0.164, 0.1665, 0.0132], ["C", 0.3336, 0.502, 0.0125], ["C", 0.4991, 0.8381, 0.0123], ["C", 0.5001, 0.3357, 0.0119], ["C", 0.6654, 0.6711, 0.0106], ["C", 0.8354, 0.0037, 0.0129], ["C", 0.6657, 0.1685, 0.012], ["C", 0.8348, 0.502, 0.011], ["C", 0.9982, 0.8334, 0.0117], ["C", 0.0005, 0.3356, 0.0127], ["Si", 0.1667, 0.667, 0.0497], ["Si", 0.3333, 0.9997, 0.0499], ["Si", 0.1657, 0.1663, 0.0502], ["Si", 0.3337, 0.5006, 0.0499], ["Si", 0.4998, 0.8343, 0.0497], ["Si", 0.5006, 0.3342, 0.0496], ["Si", 0.6666, 0.6675, 0.0489], ["Si", 0.8338, 0.0004, 0.0499], ["Si", 0.6664, 0.1672, 0.0495], ["Si", 0.8337, 0.5004, 0.0488], ["Si", 0.9992, 0.8328, 0.0493], ["Si", 0.9998, 0.3338, 0.0499], ["C", 0.1667, 0.5, 0.0621], ["C", 0.3333, 0.8333, 0.0621], ["C", 0.1667, 1.0, 0.0621], ["C", 0.3333, 0.3333, 0.0621], ["C", 0.5, 0.6667, 0.0621], ["C", 0.5, 0.1667, 0.0621], ["C", 0.6667, 0.5, 0.0621], ["C", 0.8333, 0.8333, 0.0621], ["C", 0.6667, 1.0, 0.0621], ["C", 0.8333, 0.3333, 0.0621], ["C", 0.0, 0.6667, 0.0621], ["C", 0.0, 0.1667, 0.0621], ["Si", 0.1667, 0.5, 0.0996], ["Si", 0.3333, 0.8333, 0.0996], ["Si", 0.1667, 1.0, 0.0996], ["Si", 0.3333, 0.3333, 0.0996], ["Si", 0.5, 0.6667, 0.0996], ["Si", 0.5, 0.1667, 0.0996], ["Si", 0.6667, 0.5, 0.0996], ["Si", 0.8333, 0.8333, 0.0996], ["Si", 0.6667, 1.0, 0.0996], ["Si", 0.8333, 0.3333, 0.0996], ["Si", 0.0, 0.6667, 0.0996], ["Si", 0.0, 0.1667, 0.0996], ["C", 0.1667, 0.6667, 0.1121], ["C", 0.3333, 0.0, 0.1121], ["C", 0.1667, 0.1667, 0.1121], ["C", 0.3333, 0.5, 0.1121], ["C", 0.5, 0.8333, 0.1121], ["C", 0.5, 0.3333, 0.1121], ["C", 0.6667, 0.6667, 0.1121], ["C", 0.8333, 0.0, 0.1121], ["C", 0.6667, 0.1667, 0.1121], ["C", 0.8333, 0.5, 0.1121], ["C", 0.0, 0.8333, 0.1121], ["C", 0.0, 0.3333, 0.1121], ["Si", 0.1667, 0.6667, 0.1494], ["Si", 0.3333, 0.0, 0.1494], ["Si", 0.1667, 0.1667, 0.1494], ["Si", 0.3333, 0.5, 0.1494], ["Si", 0.5, 0.8333, 0.1494], ["Si", 0.5, 0.3333, 0.1494], ["Si", 0.6667, 0.6667, 0.1494], ["Si", 0.8333, 0.0, 0.1494], ["Si", 0.6667, 0.1667, 0.1494], ["Si", 0.8333, 0.5, 0.1494], ["Si", 0.0, 0.8333, 0.1494], ["Si", 0.0, 0.3333, 0.1494], ["C", 1.0, 0.5, 0.1617], ["C", 0.1667, 0.8333, 0.1617], ["C", 0.0, 0.0, 0.1617], ["C", 0.1667, 0.3333, 0.1617], ["C", 0.3333, 0.6667, 0.1617], ["C", 0.3333, 0.1667, 0.1617], ["C", 0.5, 0.5, 0.1617], ["C", 0.6667, 0.8333, 0.1617], ["C", 0.5, 1.0, 0.1617], ["C", 0.6667, 0.3333, 0.1617], ["C", 0.8333, 0.6667, 0.1617], ["C", 0.8333, 0.1667, 0.1617], ["Si", 1.0, 0.5, 0.1992], ["Si", 0.1667, 0.8333, 0.1992], ["Si", 0.0, 0.0, 0.1992], ["Si", 0.1667, 0.3333, 0.1992], ["Si", 0.3333, 0.6667, 0.1992], ["Si", 0.3333, 0.1667, 0.1992], ["Si", 0.5, 0.5, 0.1992], ["Si", 0.6667, 0.8333, 0.1992], ["Si", 0.5, 1.0, 0.1992], ["Si", 0.6667, 0.3333, 0.1992], ["Si", 0.8333, 0.6667, 0.1992], ["Si", 0.8333, 0.1667, 0.1992], ["C", 0.1667, 0.6667, 0.2116], ["C", 0.3333, 0.0, 0.2116], ["C", 0.1667, 0.1667, 0.2116], ["C", 0.3333, 0.5, 0.2116], ["C", 0.5, 0.8333, 0.2116], ["C", 0.5, 0.3333, 0.2116], ["C", 0.6667, 0.6667, 0.2116], ["C", 0.8333, 0.0, 0.2116], ["C", 0.6667, 0.1667, 0.2116], ["C", 0.8333, 0.5, 0.2116], ["C", 0.0, 0.8333, 0.2116], ["C", 0.0, 0.3333, 0.2116], ["H", 0.1667, 0.6667, 0.2328], ["H", 0.3333, 0.0, 0.2328], ["H", 0.1667, 0.1667, 0.2328], ["H", 0.3333, 0.5, 0.2328], ["H", 0.5, 0.8333, 0.2328], ["H", 0.5, 0.3333, 0.2328], ["H", 0.6667, 0.6667, 0.2328], ["H", 0.8333, 0.0, 0.2328], ["H", 0.6667, 0.1667, 0.2328], ["H", 0.8333, 0.5, 0.2328], ["H", 0.0, 0.8333, 0.2328], ["H", 0.0, 0.3333, 0.2328], ["Ga", 0.0013, 0.9853, 0.7164], ["Ba", 0.2818, 0.4896, 0.864], ["O", 0.8354, 0.17, 0.9684], ["O", 0.4548, 0.925, 0.6638], ["Ga", 0.6497, 0.7319, 0.7268], ["Ba", 0.7515, 0.0608, 0.7619], ["O", 0.8293, 0.1788, 0.5723], ["O", 0.3139, 0.1553, 0.9695], ["Ba", 0.9712, 0.1785, 0.6106], ["Ga", 0.1653, 0.5048, 0.6494], ["O", 0.0035, 0.3235, 0.8391], ["O", 0.9206, 0.9825, 0.6511], ["Ga", 0.142, 0.9787, 0.5885], ["O", 0.1799, 0.0086, 0.6237], ["Ba", 0.4853, 0.8623, 0.8382], ["O", 0.9507, 0.8414, 0.8533], ["O", 0.6594, 0.7896, 0.7605], ["Ba", 0.9112, 0.0487, 0.8338], ["Ba", 0.2141, 0.3402, 0.7977], ["O", 0.7111, 0.1216, 0.8092], ["O", 0.0423, 0.5613, 0.7301], ["O", 0.9436, 0.7644, 0.7903], ["O", 0.3049, 0.9037, 0.718], ["Ba", 0.8815, 0.5283, 0.6148], ["O", 0.8287, 0.8014, 0.7064], ["O", 0.2984, 0.435, 0.749], ["Ba", 0.2108, 0.0214, 0.867], ["O", 0.7704, 0.1928, 0.9204], ["O", 0.7153, 0.1795, 0.6237], ["O", 0.6724, 0.881, 0.968], ["O", 0.6743, 0.867, 0.5735], ["Ba", 0.0972, 0.7189, 0.6891], ["O", 0.196, 0.0718, 0.8076], ["Ba", 0.6571, 0.7171, 0.9333], ["O", 0.391, 0.9802, 0.7718], ["O", 0.4819, 0.4935, 0.966], ["Ga", 0.4672, 0.7783, 0.6788], ["O", 0.0953, 0.9617, 0.7463], ["O", 0.5054, 0.0147, 0.5741], ["O", 0.4989, 0.5064, 0.575], ["Ba", 0.0113, 0.192, 0.9307], ["O", 0.6195, 0.7727, 0.6602], ["Ba", 0.6198, 0.4399, 0.8651], ["O", 0.3595, 0.3132, 0.8546], ["Ga", 0.2985, 0.0168, 0.7451], ["O", 0.4969, 0.0101, 0.9663], ["Ga", 0.4454, 0.3929, 0.7469], ["Ga", 0.123, 0.0638, 0.6557], ["Ba", 0.623, 0.6511, 0.8033], ["O", 0.3923, 0.2107, 0.7323], ["O", 0.0266, 0.5066, 0.9671], ["O", 0.3081, 0.1395, 0.5732], ["Ga", 0.1595, 0.9917, 0.9532], ["O", 0.8249, 0.6658, 0.9653], ["O", 0.1288, 0.6464, 0.6378], ["Ba", 0.8625, 0.4927, 0.9349], ["O", 0.2492, 0.4684, 0.6201], ["O", 0.771, 0.4151, 0.8313], ["Ba", 0.3518, 0.8592, 0.6151], ["O", 0.8363, 0.6689, 0.5765], ["O", 0.3688, 0.6195, 0.8115], ["O", 0.6231, 0.7094, 0.8559], ["O", 0.1653, 0.8334, 0.5746], ["O", 0.7873, 0.6371, 0.6531], ["Ba", 0.4663, 0.2774, 0.9335], ["Ba", 0.6625, 0.7132, 0.6062], ["O", 0.8336, 0.9718, 0.8903], ["Ga", 0.6685, 0.166, 0.5894], ["O", 0.9589, 0.0735, 0.7843], ["O", 0.5325, 0.796, 0.7128], ["O", 0.777, 0.6411, 0.898], ["Ga", 0.8049, 0.7994, 0.6682], ["O", 0.9988, 0.0039, 0.5743], ["Ba", 0.4098, 0.1075, 0.6874], ["O", 0.0058, 0.0046, 0.9669], ["Ba", 0.1109, 0.3774, 0.7133], ["O", 0.6625, 0.3265, 0.5759], ["Ba", 0.7703, 0.1021, 0.67], ["O", 0.6871, 0.1252, 0.8628], ["O", 0.1679, 0.8376, 0.9673], ["Ba", 0.3877, 0.3141, 0.6086], ["O", 0.0068, 0.3382, 0.6604], ["Ga", 0.8057, 0.2637, 0.8353], ["O", 0.1723, 0.3317, 0.5732], ["O", 0.3066, 0.5881, 0.6767], ["Ba", 0.4801, 0.1863, 0.8043], ["Ba", 0.0258, 0.6708, 0.8311], ["O", 0.3431, 0.6668, 0.9674], ["O", 0.3091, 0.4859, 0.9173], ["Ba", 0.4949, 0.4898, 0.676], ["Ga", 0.3157, 0.4967, 0.9528], ["O", 0.1142, 0.9775, 0.688], ["Ga", 0.7954, 0.7881, 0.8754], ["O", 0.5883, 0.5331, 0.723], ["O", 0.928, 0.1059, 0.7154], ["Ga", 0.0479, 0.9619, 0.7841], ["O", 0.2649, 0.817, 0.861], ["O", 0.574, 0.9208, 0.9178], ["O", 0.6586, 0.3326, 0.9663], ["O", 0.1722, 0.3342, 0.9688], ["Ba", 0.8548, 0.5956, 0.752], ["Ba", 0.3386, 0.7243, 0.7544], ["Ga", 0.2014, 0.5055, 0.5876], ["O", 0.2204, 0.0289, 0.9194], ["O", 0.0292, 0.4974, 0.5755], ["O", 0.5339, 0.4119, 0.7789], ["Ga", 0.6659, 0.0445, 0.9491], ["Ba", 0.3091, 0.8049, 0.9273], ["O", 0.2874, 0.2424, 0.659], ["Ga", 0.7123, 0.0539, 0.8939], ["O", 0.3411, 0.6768, 0.574]]}, "structure_after_r2scan": {"lattice_angstrom": [[9.228, 5.328, 0.0], [-9.228, 5.328, 0.0], [0.0, 0.0, 50.569]], "sites_fractional": [["Si", 0.0063, 0.4978, 0.5428], ["Si", 0.1665, 0.8293, 0.5416], ["Si", 0.9976, 0.9984, 0.5413], ["Si", 0.1682, 0.3291, 0.5403], ["Si", 0.3387, 0.6704, 0.5414], ["Si", 0.3302, 0.1609, 0.5409], ["Si", 0.5008, 0.5017, 0.5431], ["Si", 0.6689, 0.8403, 0.5425], ["Si", 0.4999, 0.0002, 0.5417], ["Si", 0.6663, 0.3328, 0.5433], ["Si", 0.8343, 0.6667, 0.5444], ["Si", 0.8346, 0.1681, 0.5403], ["C", 0.1686, 0.6655, 0.5297], ["C", 0.3328, 0.9967, 0.5291], ["C", 0.166, 0.1633, 0.5288], ["C", 0.3344, 0.5004, 0.5296], ["C", 0.5013, 0.8354, 0.5293], ["C", 0.4994, 0.3323, 0.5307], ["C", 0.6684, 0.6688, 0.5308], ["C", 0.8354, 0.0021, 0.5289], ["C", 0.6662, 0.1675, 0.5294], ["C", 0.8362, 0.4992, 0.5316], ["C", 0.0, 0.8318, 0.5301], ["C", 0.0027, 0.3329, 0.5289], ["Si", 0.1667, 0.6664, 0.4922], ["Si", 0.3332, 0.9991, 0.492], ["Si", 0.1662, 0.1659, 0.4917], ["Si", 0.3338, 0.5004, 0.4922], ["Si", 0.5, 0.8335, 0.4921], ["Si", 0.5001, 0.3333, 0.4927], ["Si", 0.6671, 0.6671, 0.493], ["Si", 0.8338, 0.0001, 0.4919], ["Si", 0.6662, 0.1669, 0.4921], ["Si", 0.8339, 0.4998, 0.4931], ["Si", 0.9995, 0.8327, 0.4925], ["Si", 0.0004, 0.3335, 0.4918], ["C", 0.1667, 0.5, 0.4798], ["C", 0.3333, 0.8333, 0.4798], ["C", 0.1667, 1.0, 0.4798], ["C", 0.3333, 0.3333, 0.4798], ["C", 0.5, 0.6667, 0.4798], ["C", 0.5, 0.1667, 0.4798], ["C", 0.6667, 0.5, 0.4798], ["C", 0.8333, 0.8333, 0.4798], ["C", 0.6667, 1.0, 0.4798], ["C", 0.8333, 0.3333, 0.4798], ["C", 0.0, 0.6667, 0.4798], ["C", 0.0, 0.1667, 0.4798], ["Si", 0.1667, 0.5, 0.4423], ["Si", 0.3333, 0.8333, 0.4423], ["Si", 0.1667, 1.0, 0.4423], ["Si", 0.3333, 0.3333, 0.4423], ["Si", 0.5, 0.6667, 0.4423], ["Si", 0.5, 0.1667, 0.4423], ["Si", 0.6667, 0.5, 0.4423], ["Si", 0.8333, 0.8333, 0.4423], ["Si", 0.6667, 1.0, 0.4423], ["Si", 0.8333, 0.3333, 0.4423], ["Si", 0.0, 0.6667, 0.4423], ["Si", 0.0, 0.1667, 0.4423], ["C", 0.1667, 0.6667, 0.4299], ["C", 0.3333, 0.0, 0.4299], ["C", 0.1667, 0.1667, 0.4299], ["C", 0.3333, 0.5, 0.4299], ["C", 0.5, 0.8333, 0.4299], ["C", 0.5, 0.3333, 0.4299], ["C", 0.6667, 0.6667, 0.4299], ["C", 0.8333, 0.0, 0.4299], ["C", 0.6667, 0.1667, 0.4299], ["C", 0.8333, 0.5, 0.4299], ["C", 0.0, 0.8333, 0.4299], ["C", 0.0, 0.3333, 0.4299], ["Si", 0.1667, 0.6667, 0.3925], ["Si", 0.3333, 0.0, 0.3925], ["Si", 0.1667, 0.1667, 0.3925], ["Si", 0.3333, 0.5, 0.3925], ["Si", 0.5, 0.8333, 0.3925], ["Si", 0.5, 0.3333, 0.3925], ["Si", 0.6667, 0.6667, 0.3925], ["Si", 0.8333, 0.0, 0.3925], ["Si", 0.6667, 0.1667, 0.3925], ["Si", 0.8333, 0.5, 0.3925], ["Si", 0.0, 0.8333, 0.3925], ["Si", 0.0, 0.3333, 0.3925], ["C", 1.0, 0.5, 0.3802], ["C", 0.1667, 0.8333, 0.3802], ["C", 0.0, 0.0, 0.3802], ["C", 0.1667, 0.3333, 0.3802], ["C", 0.3333, 0.6667, 0.3802], ["C", 0.3333, 0.1667, 0.3802], ["C", 0.5, 0.5, 0.3802], ["C", 0.6667, 0.8333, 0.3802], ["C", 0.5, 1.0, 0.3802], ["C", 0.6667, 0.3333, 0.3802], ["C", 0.8333, 0.6667, 0.3802], ["C", 0.8333, 0.1667, 0.3802], ["Si", 1.0, 0.5, 0.3428], ["Si", 0.1667, 0.8333, 0.3428], ["Si", 0.0, 0.0, 0.3428], ["Si", 0.1667, 0.3333, 0.3428], ["Si", 0.3333, 0.6667, 0.3428], ["Si", 0.3333, 0.1667, 0.3428], ["Si", 0.5, 0.5, 0.3428], ["Si", 0.6667, 0.8333, 0.3428], ["Si", 0.5, 1.0, 0.3428], ["Si", 0.6667, 0.3333, 0.3428], ["Si", 0.8333, 0.6667, 0.3428], ["Si", 0.8333, 0.1667, 0.3428], ["C", 0.1667, 0.6667, 0.3303], ["C", 0.3333, 0.0, 0.3303], ["C", 0.1667, 0.1667, 0.3303], ["C", 0.3333, 0.5, 0.3303], ["C", 0.5, 0.8333, 0.3303], ["C", 0.5, 0.3333, 0.3303], ["C", 0.6667, 0.6667, 0.3303], ["C", 0.8333, 0.0, 0.3303], ["C", 0.6667, 0.1667, 0.3303], ["C", 0.8333, 0.5, 0.3303], ["C", 0.0, 0.8333, 0.3303], ["C", 0.0, 0.3333, 0.3303], ["H", 0.1667, 0.6667, 0.3091], ["H", 0.3333, 0.0, 0.3091], ["H", 0.1667, 0.1667, 0.3091], ["H", 0.3333, 0.5, 0.3091], ["H", 0.5, 0.8333, 0.3091], ["H", 0.5, 0.3333, 0.3091], ["H", 0.6667, 0.6667, 0.3091], ["H", 0.8333, 0.0, 0.3091], ["H", 0.6667, 0.1667, 0.3091], ["H", 0.8333, 0.5, 0.3091], ["H", 0.0, 0.8333, 0.3091], ["H", 0.0, 0.3333, 0.3091], ["Si", 0.0049, 0.5012, 0.9987], ["Si", 0.1651, 0.831, 0.0005], ["Si", 0.9987, 0.9994, 0.9999], ["Si", 0.1639, 0.3309, 0.0015], ["Si", 0.335, 0.6678, 0.0006], ["Si", 0.3302, 0.166, 0.0011], ["Si", 0.4969, 0.4984, 0.999], ["Si", 0.667, 0.8413, 0.0001], ["Si", 0.4976, 0.0032, 0.9999], ["Si", 0.6686, 0.3353, 0.9993], ["Si", 0.8325, 0.6666, 0.9978], ["Si", 0.8333, 0.1678, 0.0005], ["C", 0.1685, 0.6676, 0.0124], ["C", 0.3314, 0.9998, 0.0126], ["C", 0.1644, 0.1652, 0.013], ["C", 0.3326, 0.4994, 0.0126], ["C", 0.4989, 0.8365, 0.0124], ["C", 0.4997, 0.3339, 0.0117], ["C", 0.6647, 0.6684, 0.0105], ["C", 0.8352, 0.0018, 0.0127], ["C", 0.6657, 0.1674, 0.0123], ["C", 0.8356, 0.5018, 0.0114], ["C", 0.9984, 0.8325, 0.0118], ["C", 0.9991, 0.3335, 0.0126], ["Si", 0.1668, 0.6667, 0.0497], ["Si", 0.3332, 0.9997, 0.0499], ["Si", 0.1658, 0.166, 0.0501], ["Si", 0.3335, 0.4999, 0.0499], ["Si", 0.4996, 0.834, 0.0497], ["Si", 0.5001, 0.3337, 0.0494], ["Si", 0.6662, 0.6667, 0.0489], ["Si", 0.8341, 0.0003, 0.0499], ["Si", 0.6665, 0.1668, 0.0496], ["Si", 0.8341, 0.5004, 0.049], ["Si", 0.9993, 0.8328, 0.0494], ["Si", 0.9994, 0.3333, 0.0498], ["C", 0.1667, 0.5, 0.0621], ["C", 0.3333, 0.8333, 0.0621], ["C", 0.1667, 1.0, 0.0621], ["C", 0.3333, 0.3333, 0.0621], ["C", 0.5, 0.6667, 0.0621], ["C", 0.5, 0.1667, 0.0621], ["C", 0.6667, 0.5, 0.0621], ["C", 0.8333, 0.8333, 0.0621], ["C", 0.6667, 1.0, 0.0621], ["C", 0.8333, 0.3333, 0.0621], ["C", 0.0, 0.6667, 0.0621], ["C", 0.0, 0.1667, 0.0621], ["Si", 0.1667, 0.5, 0.0996], ["Si", 0.3333, 0.8333, 0.0996], ["Si", 0.1667, 1.0, 0.0996], ["Si", 0.3333, 0.3333, 0.0996], ["Si", 0.5, 0.6667, 0.0996], ["Si", 0.5, 0.1667, 0.0996], ["Si", 0.6667, 0.5, 0.0996], ["Si", 0.8333, 0.8333, 0.0996], ["Si", 0.6667, 1.0, 0.0996], ["Si", 0.8333, 0.3333, 0.0996], ["Si", 0.0, 0.6667, 0.0996], ["Si", 0.0, 0.1667, 0.0996], ["C", 0.1667, 0.6667, 0.1121], ["C", 0.3333, 0.0, 0.1121], ["C", 0.1667, 0.1667, 0.1121], ["C", 0.3333, 0.5, 0.1121], ["C", 0.5, 0.8333, 0.1121], ["C", 0.5, 0.3333, 0.1121], ["C", 0.6667, 0.6667, 0.1121], ["C", 0.8333, 0.0, 0.1121], ["C", 0.6667, 0.1667, 0.1121], ["C", 0.8333, 0.5, 0.1121], ["C", 0.0, 0.8333, 0.1121], ["C", 0.0, 0.3333, 0.1121], ["Si", 0.1667, 0.6667, 0.1494], ["Si", 0.3333, 0.0, 0.1494], ["Si", 0.1667, 0.1667, 0.1494], ["Si", 0.3333, 0.5, 0.1494], ["Si", 0.5, 0.8333, 0.1494], ["Si", 0.5, 0.3333, 0.1494], ["Si", 0.6667, 0.6667, 0.1494], ["Si", 0.8333, 0.0, 0.1494], ["Si", 0.6667, 0.1667, 0.1494], ["Si", 0.8333, 0.5, 0.1494], ["Si", 0.0, 0.8333, 0.1494], ["Si", 0.0, 0.3333, 0.1494], ["C", 1.0, 0.5, 0.1617], ["C", 0.1667, 0.8333, 0.1617], ["C", 0.0, 0.0, 0.1617], ["C", 0.1667, 0.3333, 0.1617], ["C", 0.3333, 0.6667, 0.1617], ["C", 0.3333, 0.1667, 0.1617], ["C", 0.5, 0.5, 0.1617], ["C", 0.6667, 0.8333, 0.1617], ["C", 0.5, 1.0, 0.1617], ["C", 0.6667, 0.3333, 0.1617], ["C", 0.8333, 0.6667, 0.1617], ["C", 0.8333, 0.1667, 0.1617], ["Si", 1.0, 0.5, 0.1992], ["Si", 0.1667, 0.8333, 0.1992], ["Si", 0.0, 0.0, 0.1992], ["Si", 0.1667, 0.3333, 0.1992], ["Si", 0.3333, 0.6667, 0.1992], ["Si", 0.3333, 0.1667, 0.1992], ["Si", 0.5, 0.5, 0.1992], ["Si", 0.6667, 0.8333, 0.1992], ["Si", 0.5, 1.0, 0.1992], ["Si", 0.6667, 0.3333, 0.1992], ["Si", 0.8333, 0.6667, 0.1992], ["Si", 0.8333, 0.1667, 0.1992], ["C", 0.1667, 0.6667, 0.2116], ["C", 0.3333, 0.0, 0.2116], ["C", 0.1667, 0.1667, 0.2116], ["C", 0.3333, 0.5, 0.2116], ["C", 0.5, 0.8333, 0.2116], ["C", 0.5, 0.3333, 0.2116], ["C", 0.6667, 0.6667, 0.2116], ["C", 0.8333, 0.0, 0.2116], ["C", 0.6667, 0.1667, 0.2116], ["C", 0.8333, 0.5, 0.2116], ["C", 0.0, 0.8333, 0.2116], ["C", 0.0, 0.3333, 0.2116], ["H", 0.1667, 0.6667, 0.2328], ["H", 0.3333, 0.0, 0.2328], ["H", 0.1667, 0.1667, 0.2328], ["H", 0.3333, 0.5, 0.2328], ["H", 0.5, 0.8333, 0.2328], ["H", 0.5, 0.3333, 0.2328], ["H", 0.6667, 0.6667, 0.2328], ["H", 0.8333, 0.0, 0.2328], ["H", 0.6667, 0.1667, 0.2328], ["H", 0.8333, 0.5, 0.2328], ["H", 0.0, 0.8333, 0.2328], ["H", 0.0, 0.3333, 0.2328], ["Ga", 0.0009, 0.9505, 0.7169], ["Ba", 0.2072, 0.4689, 0.8676], ["O", 0.8291, 0.162, 0.9682], ["O", 0.4648, 0.9172, 0.6659], ["Ga", 0.6535, 0.6954, 0.724], ["Ba", 0.7638, 0.0207, 0.7622], ["O", 0.8323, 0.1788, 0.5726], ["O", 0.3141, 0.153, 0.9685], ["Ba", 0.9737, 0.1684, 0.6099], ["Ga", 0.1652, 0.4927, 0.6496], ["O", 0.958, 0.3199, 0.8458], ["O", 0.9227, 0.9666, 0.651], ["Ga", 0.1431, 0.973, 0.588], ["O", 0.1825, 0.9986, 0.6234], ["Ba", 0.4559, 0.8233, 0.8321], ["O", 0.9663, 0.8497, 0.8565], ["O", 0.7087, 0.7588, 0.7571], ["Ba", 0.8986, 0.0462, 0.8386], ["Ba", 0.2226, 0.3055, 0.8002], ["O", 0.7109, 0.1114, 0.8089], ["O", 0.0474, 0.5219, 0.7309], ["O", 0.954, 0.7318, 0.7943], ["O", 0.2964, 0.866, 0.7181], ["Ba", 0.8822, 0.5231, 0.6127], ["O", 0.8334, 0.7702, 0.7039], ["O", 0.3051, 0.389, 0.7499], ["Ba", 0.2216, 0.0065, 0.8655], ["O", 0.7451, 0.1677, 0.92], ["O", 0.7113, 0.1661, 0.6237], ["O", 0.6701, 0.8713, 0.9682], ["O", 0.6738, 0.8682, 0.5737], ["Ba", 0.0888, 0.6868, 0.6901], ["O", 0.2244, 0.0532, 0.8034], ["Ba", 0.6584, 0.704, 0.9347], ["O", 0.3823, 0.9177, 0.7731], ["O", 0.4784, 0.4896, 0.9657], ["Ga", 0.4682, 0.7653, 0.6809], ["O", 0.0882, 0.9191, 0.7474], ["O", 0.5024, 0.0104, 0.5745], ["O", 0.4964, 0.5012, 0.5752], ["Ba", 0.0034, 0.1871, 0.9316], ["O", 0.6226, 0.766, 0.6613], ["Ba", 0.5516, 0.4444, 0.8634], ["O", 0.2837, 0.2846, 0.8524], ["Ga", 0.2919, 0.9656, 0.7474], ["O", 0.4964, 0.0107, 0.9667], ["Ga", 0.4609, 0.3636, 0.746], ["Ga", 0.124, 0.0454, 0.6557], ["Ba", 0.6429, 0.6389, 0.8009], ["O", 0.4075, 0.1676, 0.7387], ["O", 0.0255, 0.5054, 0.967], ["O", 0.3072, 0.1359, 0.5733], ["Ga", 0.1595, 0.9872, 0.9528], ["O", 0.8287, 0.666, 0.9657], ["O", 0.1264, 0.6344, 0.6393], ["Ba", 0.8626, 0.4973, 0.9355], ["O", 0.2497, 0.4592, 0.6202], ["O", 0.6975, 0.365, 0.8371], ["Ba", 0.3513, 0.8492, 0.6152], ["O", 0.8366, 0.6668, 0.5766], ["O", 0.3813, 0.595, 0.8051], ["O", 0.6462, 0.7232, 0.8509], ["O", 0.1665, 0.828, 0.5747], ["O", 0.7729, 0.6169, 0.6502], ["Ba", 0.4897, 0.2163, 0.9336], ["Ba", 0.6634, 0.7096, 0.605], ["O", 0.8203, 0.9514, 0.8928], ["Ga", 0.6685, 0.1592, 0.5891], ["O", 0.9505, 0.0249, 0.7904], ["O", 0.5323, 0.7636, 0.7147], ["O", 0.7579, 0.6191, 0.8953], ["Ga", 0.8048, 0.7821, 0.6666], ["O", 0.9995, 0.9994, 0.5745], ["Ba", 0.4045, 0.0874, 0.6903], ["O", 0.0067, 0.0022, 0.9666], ["Ba", 0.1202, 0.344, 0.7123], ["O", 0.662, 0.3218, 0.5764], ["Ba", 0.768, 0.087, 0.6686], ["O", 0.6515, 0.0692, 0.8623], ["O", 0.1663, 0.8337, 0.9676], ["Ba", 0.3979, 0.3081, 0.608], ["O", 0.0111, 0.3243, 0.6615], ["Ga", 0.7598, 0.2328, 0.8389], ["O", 0.1712, 0.325, 0.5732], ["O", 0.307, 0.5767, 0.677], ["Ba", 0.502, 0.1679, 0.7962], ["Ba", 0.9764, 0.6225, 0.8387], ["O", 0.3439, 0.6614, 0.9679], ["O", 0.2747, 0.485, 0.9178], ["Ba", 0.4921, 0.4768, 0.6718], ["Ga", 0.311, 0.4884, 0.953], ["O", 0.1169, 0.9564, 0.688], ["Ga", 0.797, 0.7811, 0.8755], ["O", 0.5798, 0.4951, 0.7186], ["O", 0.931, 0.0739, 0.718], ["Ga", 0.0528, 0.9281, 0.7871], ["O", 0.2298, 0.7357, 0.8601], ["O", 0.5546, 0.8928, 0.9196], ["O", 0.6669, 0.3362, 0.9671], ["O", 0.167, 0.3286, 0.969], ["Ba", 0.8663, 0.5863, 0.7527], ["Ba", 0.3226, 0.6677, 0.7545], ["Ga", 0.2045, 0.4987, 0.5873], ["O", 0.2195, 0.0055, 0.9186], ["O", 0.0333, 0.4944, 0.5755], ["O", 0.5889, 0.413, 0.7737], ["Ga", 0.6585, 0.0244, 0.9499], ["Ba", 0.2857, 0.7698, 0.9285], ["O", 0.2852, 0.2247, 0.6604], ["Ga", 0.6868, 0.0199, 0.8949], ["O", 0.3421, 0.6726, 0.5745]]}, "definitions": "The barrier for holes is the channel's valence edge less the insulator's, and that for electrons is the insulator's conduction edge less the channel's. By our own rule, the glass's valence edge passes over one filled level for every 20 anions, which in oxides usually puts it 0.2 to 0.7 eV under the highest, and with nitrogen can put it further. Its conduction edge passes over up to as many empty levels that are spread over fewer than ten atoms.", "run_times": ["r²SCAN and HSE06 on the channel's crystal (8 atoms): 8 s on 16 vCPUs (Intel Xeon).", "melt, quench and vibrations of the glass with PET-MAD, 6 runs (99 atoms): 1,330 to 1,946 s each on 4 vCPUs (AMD EPYC).", "r²SCAN relaxation of the glass in the DFT code, 6 runs (99 atoms): 360 to 731 s each on 16 vCPUs (Intel Xeon).", "levels of the glass in the DFT code, once with HSE06 and twice with dielectric-dependent PBE0, 6 runs (99 atoms): 467 to 1,939 s each on 16 vCPUs (Intel Xeon).", "melt and quench of the insulator on the channel with PET-MAD, 10 runs (279 atoms): 958 to 2,612 s each on 16 vCPUs (AMD EPYC).", "r²SCAN relaxation of the stack in the DFT code, 10 runs (375 atoms): 363 to 871 s each on 16 vCPUs (Intel Xeon)."]}